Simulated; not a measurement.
{"film": "amorphous InGaZnO₄ of low density (5.53 g/cm³)", "defect": "one added H", "method": "Plane-wave PAW DFT in VASP 6.6.1, with the potentials In_d, Ga_d_GW, Zn, O and H, at 450 eV, in a periodic amorphous cell of about 72 metal atoms, made self-consistent at the one k-point (¼, ¼, ¼). Each run begins with a rough one in PBEsol, which in a charged cell gives a BRMIX warning, as it starts from neutral atoms. Every run is a single point at a structure that r²SCAN relaxed in our DFT code, in a cell that a learned potential had quenched. A defect's structure is a minimum from a search about one site. It needn't be the lowest there, nor its charge the stable one. The cell has one defect for about 100 O, and a uniform background cancels any charge. Its O are matched to the perfect film's by the least movement, which also names any vacant site, and a distance from the defect is from the nearest of that site and its H. r²SCAN and LAK are meta-GGAs, and HSE06 is a screened hybrid. A shift is a core electron's binding energy, as XPS sees it, less its element's mean in the perfect cell. An initial-state shift has no hole, and is that of the depth of r²SCAN's 1s level, for the metals too. A shift with the hole comes from the cost in total energy of taking an electron from one atom's O 1s, In 3d, Ga 2p or Zn 2p shell and out of the cell, while the valence electrons relax, without spin, and the atoms and the other core electrons are held. That cost less the 1s level's depth is set against its mean over eight O, or two atoms of that metal, drawn at random from the perfect cell, and the difference is added to the initial-state shift. A defect's cell is aligned with the perfect one on the levels of the half of the atoms that lie furthest from the defect. The atoms described are any hydroxyl's O, the nearest metal to any H on metal and, where electrons are trapped, the nearby metal or pair of metals whose spheres gain most s electrons in r²SCAN. Beside an H, those must also match the metals that hold the electrons in our DFT code. If that leaves no O or no metal, the most changed one is added, which is that within 4 Å whose 1s level the defect moves most, up or down. In, Ga and Zn count as bonded to O within 2.65, 2.35 and 2.5 Å, and to H within 2.45, 2.2 and 2.25, and H to O within 1.3.", "film's_making": "The film is modelled by 8 cubic, periodic and stoichiometric cells of 168 atoms, with no surface and no hydrogen of their own. A learned potential cooled each from a melt, at 10 K/ps from 1,900 to 700 K, in a swollen box that it then released, which left it less dense, with wider voids. r²SCAN relaxed the cells to zero pressure, though a cube keeps a shear stress of about 1 GPa, and aged them: it put a vacancy (neutral, and +2) or a proton at each O, or a hydride beside each metal atom, relaxed, undid that and relaxed again, and kept any form that was over 0.04 eV lower with no O–O or metal–metal bond. A wider search can still find lower ones. A sputtered or ALD film isn't made so, and its structure may differ.", "known_errors": "An initial-state shift can have the wrong sign beside a defect: in our first 450 or so defects, r²SCAN's hole added 0.4 to 1.0 eV at a hydroxyl, and took 0.3 to 1.0 eV from a metal with trapped electrons, 0.2 ± 0.1 from a hydride's metal and 0.1 ± 0.2 from an O beside a vacancy. Beside a charged defect that was alone, with no free carriers, the shifts would be roughly 0.2 eV higher for each positive charge and lower for each negative one, which can be 100% of them, and that isn't added. The few drawn atoms leave the zero of the shifts with a hole unsure by about 0.04 eV, or 8% of a shift of 0.5 eV. In five defects' cells, a cutoff of 600 eV or four k-points moved r²SCAN's shifts by at most 0.01 eV, or 2% of their mean size. Between gases, such shifts were within about 5% of those of PySCF with all electrons, though each metal had only two or three gases. No larger cell was tried, and no second code has repeated a film.", "lab_check": "Against hydroxyls' measured O 1s shifts in eight crystalline hydroxides and oxyhydroxides, r²SCAN's were 14% (0.16 eV) off on average, mostly too small, which passes our bar of 25%. LAK's and HSE06's were 12% off. In amorphous InGaZnO₄, ZnGa₂O₄ and ZnAl₂O₄, seven separations of O 1s from a metal's line, less the same in that metal's own oxide, were 92% (0.23 eV) off in r²SCAN, which misses that bar, though the sources themselves scatter by 0.1 to 0.3 eV. The shifts of metal–metal bonds in GaSe and InSe had the right sign and were 33% too small, but are too few for a test. No shift at a vacancy or a hydride was checked.", "series": "XPS shifts: added H atoms in amorphous InGaZnO₄ of low density (5.53 g/cm³)", "cell": {"name": "cell 7, site 136", "atoms_with_no_defect": "In24 Ga24 Zn24 O96", "side_Å": 13.14, "film's_density_g/cm³": 5.53}, "charge": "−1", "hydrogen_is": "H on metal", "atoms_within_4_Å_of_the_defect_or_described_below,_by_their_numbers_in_this_cell,_xyz_in_Å": "H 168: 0.00 0.00 0.00; Zn 54: 0.99 1.33 0.00; In 16: -0.89 -1.11 -1.19; O 163: 0.20 2.17 1.66; O 108: -1.42 -0.46 2.46; O 128: 0.22 -0.52 -2.82; O 101: -0.23 -2.87 -0.26; O 154: 2.81 0.82 0.04; O 136: -2.02 2.05 -0.70; O 148: 2.13 -1.62 1.30; O 130: -2.87 -0.73 -0.55; Ga 38: -0.18 0.89 2.95; O 153: 0.78 2.75 -1.35; Ga 29: 1.47 -3.01 0.28; Zn 57: -1.67 2.81 1.07; Ga 45: 3.49 -0.88 0.00; Zn 62: -3.22 -0.11 1.66; Ga 31: -0.93 2.96 -1.91; O 167: 2.73 -2.40 -0.94; Ga 42: 1.64 -1.52 3.06; O 113: 1.24 0.08 3.69", "about_this_form": ["This form came from a search for H on metal, which usually isn't the lowest at this charge: in r²SCAN a hydroxyl beside a metal–metal bond is often lower."], "atoms": [{"line": "O 1s of atom 128", "is": "the most changed O within 4 Å", "neighbours_(and_how_many_O_each_metal_has)": "Ga at 1.85 Å (4 O), Zn at 2.00 Å (4 O), In at 2.06 Å (4 O)", "from_the_defect_Å": 2.88, "in_the_perfect_film": "Ga at 1.88 Å (4 O), In at 2.01 Å (4 O), Zn at 2.05 Å (4 O)", "moved_from_there_Å": 0.08, "initial-state_shift_in_r²SCAN_eV": -0.57, "of_which_the_change_from_the_perfect_film_eV": -0.56, "shift_with_the_hole_eV": {"r²SCAN": -0.5, "LAK": -0.49, "HSE06": -0.53}}, {"line": "Zn 2p of atom 54", "is": "the nearest metal to an H on metal", "neighbours": "O at 1.89, 1.97 and 2.02 Å; H at 1.65 Å; nearest metal Ga at 3.16 Å", "from_the_defect_Å": 1.65, "in_the_perfect_film": "O at 1.90, 1.94, 1.96 and 2.16 Å; nearest metal Zn at 2.79 Å", "moved_from_there_Å": 0.87, "initial-state_shift_in_r²SCAN_eV": 0.1, "of_which_the_change_from_the_perfect_film_eV": -0.02, "shift_with_the_hole_eV": {"r²SCAN": -0.21, "LAK": -0.25, "HSE06": -0.24}}], "other_atoms_within_4_Å": {"columns": "the atom (and its neighbours), its distance from the defect in Å, its initial-state shift in r²SCAN, and the change in that from the perfect film, in eV", "rows": ["In 16 (4 O and 1 H, was 4 O) 1.85 -0.20 -0.44", "O 163 (GaZn3) 2.74 0.48 -0.09", "O 108 (Ga2Zn) 2.88 0.18 -0.04", "O 101 (InGaZn) 2.89 -0.10 -0.38", "O 154 (GaZn2) 2.93 -0.64 -0.17", "O 136 (InGaZn) 2.96 -0.08 -0.14", "O 148 (Ga3, was Ga3Zn) 2.98 -0.21 -0.26", "O 130 (In3Zn, was In3) 3.01 -0.09 -0.02", "Ga 38 (4 O) 3.09 -0.08 0.01", "O 153 (InGaZn) 3.16 -0.14 -0.06", "Ga 29 (4 O) 3.36 -0.07 -0.20", "Zn 57 (4 O) 3.44 0.29 0.01", "Ga 45 (5 O) 3.60 -0.52 -0.36", "Zn 62 (5 O, was 4 O) 3.63 -0.03 -0.11", "Ga 31 (4 O) 3.64 0.03 -0.02", "O 167 (Ga3) 3.75 0.17 -0.24", "Ga 42 (4 O) 3.79 -0.20 0.01", "O 113 (Ga2) 3.89 -0.66 0.08"]}, "initial-state_shifts_in_r²SCAN_of_the_cell's_96_O": {"mean_change_from_the_perfect_film_of_the_11_within_4_Å_eV": -0.17, "greatest_eV": {"here": 0.72, "at_the_same_sites_in_the_perfect_film": 0.65}, "number_over_+0.8_eV": {"here": 0, "at_the_same_sites_in_the_perfect_film": 0}}, "rough_addition_to_the_shifts_beside_the_defect_if_it_were_alone,_with_no_background_or_free_carriers,_as_a_point_charge_in_the_film's_calculated_static_permittivity_eV": -0.23, "mean_seconds_for_one_hole_on_16_vCPUs,_with_the_last_two_starting_from_r²SCAN's_orbitals": {"the start in PBEsol": 267, "r²SCAN": 456, "LAK": 558, "HSE06": 2472}, "run_times": ["r²SCAN ground state, with core levels and field gradients, in VASP, 2 runs (168 to 169 atoms): 681 to 844 s each on 16 vCPUs (Intel Xeon).", "single points with a core hole in r²SCAN, then LAK, then HSE06, in VASP, 2 runs (169 atoms): 3,342 to 4,167 s each on 16 vCPUs (AMD EPYC, Intel Xeon).", "LAK ground state, with core levels and field gradients, in VASP (169 atoms): 1,054 s on 16 vCPUs (AMD EPYC).", "HSE06 ground state, with core levels and field gradients, in VASP (169 atoms): 4,350 s on 16 vCPUs (AMD EPYC)."]}